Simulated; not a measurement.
{"formula": "Y3PtAl3", "space_group": "C2/m", "property": "orbital make-up of the electronic states", "method": {"name": "r²SCAN, with Löwdin's projections of the states", "program": "our DFT code", "known_error": "In our tests on 61 crystals, our DFT code and VASP agreed within 0.05 eV on a centre and 1 point on a share nine times in ten, but another choice of orbitals often changes a share by 10 to 60% of itself, and typically moves a centre by 0.1 eV, or by 0.3 for an early metal's d and 0.7 for a metal's p."}, "notes": ["Our DFT code projects the states on free atoms' orbitals, made orthogonal by Löwdin's method, and our own script averages over energy, so counts and shares are approximate.", "A shell's centre is the mean energy of the middle 80% of its filled states, over all its element's atoms, and its marks are the means around their 10% and 90% points. Its count includes its share of the bonds, so a formally empty shell has one too.", "Energies are from the Fermi level, and states are counted down to −12 eV, or −17 for Y 4d and Al 3p. A shell may have gaps between its marks, so its centre is a mean and needn't be a level. Weight in a distant band can pull a mark far out, and the centre too.", "Densities of states are of both spins, and are converged to about 5%, except beside narrow peaks and in dips. Those at the Fermi level are averaged over about 0.1 eV, so beside a steep edge they take in its tail.", "The rest of the states lies in shells that aren't named, such as most elements' outer s, or in no orbital, as between the atoms. Most metals' empty p shells aren't projected on, so their neighbours' counts and shares take in part of that weight.", "The d shell of Y is wide enough to take in part of the neighbours' states, so its weight in the filled states and at the Fermi level can be too high.", "These states are calculated without spin–orbit coupling, which would split Pt 5d."], "structure": {"cell": {"a": 10.872, "b": 4.371, "c": 14.455, "beta": 109.38}, "sites": [["Y", "4i", 0.0217, 0, 0.382], ["Y", "4i", 0.1055, 0, 0.9222], ["Y", "4i", 0.2393, 0, 0.2351], ["Pt", "4i", 0.2543, 0, 0.6127], ["Al", "4i", 0.3428, 0, 0.4645], ["Al", "4i", 0.3943, 0, 0.9235], ["Al", "4i", 0.4651, 0, 0.7648]], "relaxed_in": "r²SCAN", "starting_structure": "a calculated one from the Alexandria database"}, "values": {"filled_shells": {"Y 4d": {"electrons_per_atom": 1.9, "centre_eV": -1.73, "lower_mark_eV": -5.1, "upper_mark_eV": -0.2}, "Pt 5d": {"electrons_per_atom": 9.0, "centre_eV": -3.75, "lower_mark_eV": -4.8, "upper_mark_eV": -2.5}, "Al 3p": {"electrons_per_atom": 2.4, "centre_eV": -2.02, "lower_mark_eV": -5.2, "upper_mark_eV": -0.4}}, "states_at_the_fermi_level_per_eV_per_atom": 0.56, "mean_states_per_eV_per_atom_in_ranges_from_the_fermi_level": {"−1.5 to 0 eV": 0.75, "−0.3 to 0 eV": 0.71, "0 to 0.3 eV": 0.67, "0 to 1.5 eV": 0.6}, "shares_at_the_fermi_level_percent": {"Y 4d": 59, "Al 3p": 28, "Pt 5d": 5, "the rest": 8}, "states_at_the_fermi_level_per_eV_per_atom_of_its_element": {"Y 4d": 0.77, "Pt 5d": 0.19, "Al 3p": 0.37}}, "ground_state": {"method": "r²SCAN", "program": "our DFT code", "energy_above_hull_meV_per_atom": 35, "magnetic_order": "none"}, "notes_on_the_results": {"notes": ["Within 1.5 eV of the Fermi level the density of states, per eV and atom and averaged over about 0.1 eV, is highest (1.06) at −0.35 eV. It stays above half of that from −1.38 to +0.58 eV. Within 1.5 eV of the Fermi level it is lowest (0.41) at +1.25 eV."]}, "run_times": {"this_property": ["Our DFT code, r²SCAN single point with density of states (14 atoms, 9×9×9 k-mesh, 16×16×16 k-mesh for the density of states): 3.2 min on 16 vCPUs (AMD EPYC)."]}}